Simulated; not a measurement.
{"formula": "W3MoSe2S6", "space_group": "P-6m2", "property": "Pockels effect", "method": {"name": "r²SCAN perturbation theory for χ⁽²⁾, the Raman tensors and the Born charges, and r²SCAN+rVV10 finite displacements for the vibrations at Γ, in a clamped cell at 0 K and at low optical frequency", "program": "The DFT code, with our own scripts for combining those by Veithen, Gonze and Ghosez's formula", "known_error": "In our tests on three crystals whose gaps in r²SCAN are under 1.5 eV, CdSe's r was 0.9 times the measured one, GaAs's 1.4 times, and CuCl's had the wrong sign."}, "notes": ["r is in Voigt's notation, with x along a and z along c. Symmetry gives the entries that aren't listed, and all change sign in the inverted crystal.", "Each largest value is over all polarisations of the light and directions of the field. The field's sense, which isn't given, is the one that makes r positive, and its parts' signs follow that.", "A field E changes the refractive index n by −n³rE/2.", "The values leave out spin–orbit coupling.", "The remaining notes are on the crystal's structure and ground state.", "With spin–orbit coupling a gap in r²SCAN+rVV10 is usually too narrow, so it needn't be nearer the real one than the gap without."], "caution": "The crystal's structure or ground state is in some doubt; see the notes after the results.", "structure": {"cell": {"a": 3.202, "c": 25.292}, "sites": [["W", "1a", 0, 0, 0], ["W", "2h", "1/3", "2/3", 0.2546], ["Mo", "1b", 0, 0, 0.5], ["Se", "2h", "1/3", "2/3", 0.0673], ["S", "2g", 0, 0, 0.1932], ["S", "2g", 0, 0, 0.3159], ["S", "2h", "1/3", "2/3", 0.4389]], "relaxed_in": "r²SCAN+rVV10", "starting_structure": "a calculated one from the Alexandria database"}, "values": {"largest_r_pm_per_V": 0.17, "largest_n3r_pm_per_V": 8.92, "largest_n3r_over_the_permittivity_along_the_field_pm_per_V": 0.64, "of_the_largest_r": {"light_polarised": "along a", "field": "at θ = 90° from z and φ = 90° from x", "electrons_part_pm_per_V": 0.19, "ions_part_pm_per_V": -0.02, "clamped_permittivity_along_the_field": 14.1, "vibrations_that_give_most": [{"frequency_cm-1": 379, "part_pm_per_V": -0.03, "kinetic_energy": "60% on S and 40% on Mo"}, {"frequency_cm-1": 351, "part_pm_per_V": 0.03, "kinetic_energy": "74% on S and 26% on W"}, {"frequency_cm-1": 253, "part_pm_per_V": -0.02, "kinetic_energy": "54% on Se and 46% on W"}]}, "of_the_largest_n3r_over_the_permittivity": {"light_polarised": "along a", "field": "at θ = 56° from z and φ = 90° from x", "refractive_index": 3.749, "r_pm_per_V": 0.14, "electrons_part_pm_per_V": 0.16, "ions_part_pm_per_V": -0.02, "clamped_permittivity_along_the_field": 11.6, "vibrations_that_give_most": [{"frequency_cm-1": 379, "part_pm_per_V": -0.03, "kinetic_energy": "60% on S and 40% on Mo"}, {"frequency_cm-1": 351, "part_pm_per_V": 0.02, "kinetic_energy": "74% on S and 26% on W"}]}, "r_pm_per_V": {"r22": -0.17}, "electrons_parts_pm_per_V": {"r22": -0.19}, "ions_parts_pm_per_V": {"r22": 0.02}, "refractive_indices_for_light_polarised": {"across c": 3.749, "along c": 2.403}}, "ground_state": {"method": "r²SCAN+rVV10", "program": "dft", "energy_above_hull_meV_per_atom": 26, "magnetic_order": "none"}, "notes_on_the_results": {"notes": ["The electrons' response keeps r²SCAN's own gap, which is about 1.0 eV on its k-mesh, though a mesh can miss the band edges. The cell is clamped, as above its acoustic resonances, so the part that a piezoelectric strain adds is left out.", "The product n³r is largest for about the same light and field as r.", "The remaining notes are on the crystal's structure and ground state.", "The crystal's relaxation began in space group P3m1 with 12 atoms in the primitive cell, and ended within 0.03 Å of the higher symmetry of space group P-6m2.", "At its size, the gap in r²SCAN+rVV10 is typically 20 to 40% too narrow, by our tests, and can be under half the real one."]}, "run_times": {"this_property": ["r²SCAN DFPT Raman tensors and χ⁽²⁾ with their ground state (12 atoms, 49 k-points, 450-point k-mesh for the density and further k-points of its own for the field's response): 3.4 min on 16 vCPUs (AMD EPYC).", "r²SCAN+rVV10 finite-difference Γ-point phonons with their ground state (12 atoms, 288 k-points): 1.9 min on 16 vCPUs (AMD EPYC).", "r²SCAN DFPT permittivity and Born charges with their ground state (12 atoms, 288 k-points, further k-points of its own for the field's response): 37 s on 16 vCPUs (AMD EPYC).", "Together these used 95 vCPU-minutes."]}}